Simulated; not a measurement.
{"formula": "YBi2RuO8", "space_group": "Cmmm", "property": "relaxed structure and formation energy", "method": {"name": "r²SCAN", "program": "dft", "known_error": "On oxides and halides in our tests, it missed measured formation enthalpies by 0.07 eV per atom and volumes by 1% on average. Its competing phases and elements may have used any of our builds. Put on one zero, their energies agreed within 0.13 meV per atom in nine of ten, but about one magnetic run in fifty ended in another state."}, "notes": ["The values with spin–orbit coupling rest on a further run, with no atom moved and the spins started along c. All the others leave it out. In our tests on four compounds of Pb, formation energies lay 0.12 eV per atom below measured enthalpies on average without the coupling, and 0.03 below with it.", "The hull is built from a list of measured and predicted phases of these elements, in the same method. Most of those were relaxed by a learned potential and then loosely by DFT, which in a few left the potential's cell as it was.", "In our tests the cohesive energies of 22 transition metals missed by 0.4 eV per atom on average, and a compound carries its elements' errors in proportion.", "Without spin–orbit coupling, which lowers free atoms of Tl, Pb, Bi and Po, the cohesive energy is too high.", "The states at the Fermi level are averaged over about 0.1 eV.", "A label such as O1 counts that element's sites, in the structure's order.", "Our list of phases has no other structure of this formula, so none was compared.", "Without a U, r²SCAN can turn an insulating oxide or halide with moments into a metal.", "The magnetic orders were compared without spin–orbit coupling, which is strong on Ru, and can change which is lowest.", "r²SCAN can give a metal moments that are too large, or that the real one lacks, and can choose the wrong order."], "values": {"formation_energy_eV_per_atom": -1.606, "energy_above_hull_meV_per_atom": 97, "cohesive_energy_eV_per_atom": 4.75, "band_gap_eV": 0.0, "states_at_fermi_level_per_eV_per_atom": 0.11, "unenhanced_sommerfeld_coefficient_mJ_per_K2_per_mol_of_atoms": 0.27, "density_g_per_cm3": 7.37, "volume_Å3_per_atom": 13.82, "magnetic_order": "antiferromagnetic", "kind_of_order_is_decided_in_this_method": true, "net_moment_μB_per_formula_unit": 0.0, "formation_energy_with_spin_orbit_eV_per_atom": -1.525, "band_gap_with_spin_orbit_eV": 0.0, "states_at_fermi_level_with_spin_orbit_per_eV_per_atom": 0.12, "dimensions_of_bonding": 3, "is_polar": false, "nearest_neighbours_Å": {"Ru–O": 1.96, "Bi–O": 2.17, "Y–O": 2.22}, "neighbours": {"Y": "6 O (2 at 2.22 and 4 at 2.28 Å) [YO₆ octahedron, angles 69 to 111°]", "Bi": "6 O (2 at 2.17, 2 at 2.20 and 2 at 2.27 Å) [BiO₆ octahedron, angles 73 to 100°]", "Ru": "6 O (2 at 1.96 and 4 at 1.97 Å) [RuO₆ octahedron, angles 81 to 99°]", "O1": "2 Bi at 2.17 Å and 1 Y at 2.22 Å", "O2": "1 Ru at 1.96 Å and 2 Bi at 2.27 Å", "O3": "1 Ru at 1.97 Å, 1 Bi at 2.20 Å and 1 Y at 2.28 Å"}, "shortest_distances_of_other_pairs_Å": {"Bi–Bi": 3.28, "Y–Ru": 3.38, "Bi–Ru": 3.85, "Y–Bi": 3.9}, "lowest_mixture_of_other_formulas": [{"formula": "Bi2RuO6", "space_group": "C2/m", "share_of_atoms": 0.5, "formation_energy_eV_per_atom": -1.168, "structure_is_by_analogy": true}, {"formula": "YBiO4", "space_group": "P2/c", "share_of_atoms": 0.333, "formation_energy_eV_per_atom": -2.207, "structure_is_by_analogy": true}, {"formula": "YRuO4", "space_group": "P2_1/c", "share_of_atoms": 0.167, "formation_energy_eV_per_atom": -2.301, "structure_is_from": "Alexandria"}], "energy_above_that_mixture_meV_per_atom": 97}, "structure": {"cell": {"a": 6.97, "b": 7.039, "c": 6.762}, "sites": [["Y", "2a", 0, 0, 0], ["Bi", "4l", 0, 0.5, 0.2575], ["Ru", "2d", 0, 0, 0.5], ["O", "4i", 0, 0.316, 0], ["O", "4j", 0, 0.2779, 0.5], ["O", "8o", 0.1843, 0, 0.2785]], "relaxed_in": "r²SCAN", "before_relaxation": {"source": "a calculated one from the Alexandria database", "space_group": "P2/m", "cell": {"a": 5.093, "b": 6.778, "c": 5.123, "beta": 90.74}, "sites": [["Y", "1a", 0, 0, 0], ["Bi", "2l", 0.5, 0.2534, 0.5], ["Ru", "1b", 0, 0.5, 0], ["O", "2m", 0.3238, 0, 0.7], ["O", "2n", 0.2779, 0.5, 0.769], ["O", "4o", 0.1679, 0.2786, 0.1977]]}}, "notes_on_the_results": {"notes": ["DFT reaches this structure both by itself and after a learned potential has taken the relaxation's first steps. No distortion of lower symmetry was looked for, except any that an order of spins or orbitals brings, so the crystal may be unstable against one.", "The crystal's relaxation began in space group P2/m with 12 atoms in the primitive cell, and ended within 0.03 Å of the higher symmetry of space group Cmmm.", "Through its 6 O, Y shares edges with 2 Ru, and corners with 8 Bi. Through its 6 O, Bi shares edges with 2 Bi, and corners with 4 Y and 4 Ru. Through its 6 O, Ru shares edges with 2 Y, and corners with 8 Bi.", "The formation energy is relative to hcp Y (ferromagnetic in r²SCAN, unlike the real metal; the moments lower that metal by about 40 meV per Y atom), rhombohedral Bi, hcp Ru and O₂ molecules."]}, "run_times": {"relaxation_and_ground_state": ["The learned potential PET-MAD, first guess at the structure, which DFT may not use (12 atoms): 15 s on 4 vCPUs (Intel Xeon).", "r²SCAN single point, 3 runs (12 atoms): from 13 s (150 k-points, light settings) to 15 s (60 k-points, spin-polarised) on 4 vCPUs (AMD EPYC), summing to 43 s.", "r²SCAN single point, 10 runs (spin-polarised, light settings): from 7 s (12 atoms, 150 k-points) to 16 s (24 atoms, 90 k-points) on 16 vCPUs (AMD EPYC), summing to 2.0 min.", "r²SCAN relaxation, 6 runs (spin-polarised): from 8 s (12 atoms, 96 k-points, 6 steps) to 60 s (12 atoms, 240 k-points, 8 steps) on 16 vCPUs, summing to 3.3 min.", "r²SCAN single point with band energies (24 atoms, 250 k-points, bands at 206 k-points, spin-polarised): 50 s on 16 vCPUs (AMD EPYC).", "r²SCAN single point with density of states (24 atoms, 54 k-points, 432-point k-mesh for the density of states, spin-polarised): 26 s on 16 vCPUs (AMD EPYC).", "r²SCAN+SOC single point with density of states (24 atoms, 54 k-points, 432-point k-mesh for the density of states): 1.8 min on 16 vCPUs (AMD EPYC).", "Together these used 2.3 vCPU-hours."]}}